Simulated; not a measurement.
{"material": "amorphous SiO₂/largely crystalline HfO₂ with an oxide layer of 50% Ac and 50% Sn", "family": "dipole layers between amorphous silica and largely crystalline hafnia", "design": {"dopant": "Ac", "codopant": "Sn", "share": 50}, "added_cations_1e14_per_cm2": {"Ac": 3.63, "Sn": 3.63}, "method": "Learned potentials made this structure. NEP89 quenched the two films, and PET-MAD relaxed them, and then, with every mass set to 25 u, melted the middle of the stack at 5000 K, held it at 3200 K for 4.5 ps, cooled it to 1400 K in 9 ps and then to 100 K, and relaxed it. r²SCAN at 500 eV (PAW, Γ point, dipole correction) then relaxed it for up to 12 steps, towards 0.12 eV/Å. Atoms tagged 0 stayed where the potentials put them, and those tagged 2 moved as one body. The undoped stacks' and crystalline oxides' values were calculated beforehand in the DFT code, with the same PAW files. A threshold shift is the vacuum step of a blank, which is the same stack with a layer of HfO₂, less this stack's.", "check_against_measurements": "This method missed its check: for six elements, differences between mean shifts were 0.32 V off, where 0.25 was allowed and predicting no change gives 0.44. That supports a large change's direction, and not its size. The other quantities are unchecked. No measured shift was compared for Ac. No measured shift was compared for Sn.", "limits": "There is no silicon channel, gate metal or fixed charge, and the layer was put at the interface by hand. The potentials have no explicit long-range electrostatics. PET-MAD's energies favour large dipoles more than r²SCAN's do, so it probably exaggerates differences between layers. The slab's free faces can set its gap. The melt's height is fixed by an assumed volume for each oxide, which the added thickness mostly repeats.", "note": "This is one small glass. Its step scatters from glass to glass by 0.6 to 1.2 V, depending on the layer, so only the mean of many is a prediction. A state's shares are as the DFT code divides it among the atoms, and another division would give other shares.", "zero_of_the_shifts": "The blank only adds HfO₂ to HfO₂, which should shift nothing, yet its vacuum step lies 0.26 ± 0.05 V from that of the stack with no layer, for an unknown cause. So the zero of these shifts is unsure by about that much, and those from the blank were mostly more negative than the measured ones.", "threshold_shift_of_all_cells_V": {"mean": -0.503, "standard_error": 0.077, "cells": 111, "mean_from_the_stack_with_no_layer": -0.244}, "r2SCAN": {"vacuum_step_hafnia_less_silica_eV": -1.007, "slab_gap_eV": 3.116, "highest_filled_state_shares": {"O": 0.62, "Si": 0.02, "Hf": 0.01, "Ac": 0.0, "Sn": 0.34}, "lowest_empty_state_shares": {"O": 0.56, "Si": 0.03, "Hf": 0.01, "Ac": 0.03, "Sn": 0.37}, "threshold_shift_V": -0.421, "largest_force_left_eV_per_angstrom": 0.217, "dopants": {"Ac": {"effective_coordination_number": 6.65, "oxygen_bond_angstrom": 2.606, "share_of_its_oxygens_on_Si": 0.38, "share_of_its_oxygens_on_Hf": 0.67}, "Sn": {"effective_coordination_number": 4.33, "oxygen_bond_angstrom": 2.039, "share_of_its_oxygens_on_Si": 0.5, "share_of_its_oxygens_on_Hf": 0.44}}, "Si_O_Si_bridges": 39, "oxygens_on_one_Si": 18, "O_O_bonds": 1}, "structure_from_the_learned_potentials": {"cell_angstrom": [10.5, 10.5, 30.0], "elements": "O Si Si Si O O O Si O O O Si Si O Si O Si Si Si O Si O O Si O O O Si Si O O O O O Si O O Si O O Si O O O O Si O O Si O O O O Si O Si O O O Si Si O O Si O O O O O O O O O O O O O O O Hf O O O Hf O O O Hf O O Hf O Hf O O O O Hf O O O Hf O O Hf O O Hf Hf Hf O O O Hf O Hf O O O O O Hf Hf Hf Hf O O O Hf Hf O O Hf O O O Hf Hf Hf O Hf O O O O O O Ac O O O Sn O O Ac Sn O O O Ac O Sn O Ac O Sn", "tags": "0011110000011011100100011010011000111010011111001101010011111000110111101221211111121212122121112112222112212112212122121212211112221222112122211111111111111111111111", "positions_angstrom": [[3.377, 3.662, 6.05], [4.443, 4.417, 7.034], [7.326, 6.78, 9.096], [3.34, 10.381, 12.131], [5.806, 5.807, 16.886], [0.014, 8.227, 12.5], [4.053, 10.207, 8.499], [3.452, 9.07, 7.496], [10.32, 10.194, 5.864], [0.429, 7.787, 7.147], [9.6, 4.135, 7.362], [0.52, 7.383, 17.061], [4.902, 9.827, 9.834], [0.727, 4.237, 5.406], [3.827, 4.154, 10.148], [4.42, 0.415, 10.965], [1.26, 8.214, 11.493], [1.226, 7.245, 8.495], [0.24, 4.218, 8.48], [4.914, 3.568, 11.16], [5.361, 7.169, 6.978], [0.87, 9.965, 8.319], [9.397, 2.346, 5.373], [8.666, 8.923, 16.237], [0.813, 1.367, 10.075], [4.699, 8.564, 6.592], [10.218, 1.557, 19.174], [9.644, 3.925, 5.775], [10.428, 0.563, 8.994], [8.369, 9.111, 20.495], [9.06, 0.021, 9.601], [4.219, 6.012, 6.911], [7.773, 5.666, 8.006], [6.551, 6.678, 5.986], [0.942, 2.836, 10.752], [7.348, 7.428, 13.246], [10.321, 3.731, 9.941], [0.819, 9.331, 6.818], [4.258, 9.519, 13.138], [2.749, 7.837, 8.334], [1.814, 3.294, 6.253], [8.305, 8.064, 9.095], [0.368, 1.675, 14.703], [2.087, 9.629, 11.445], [7.159, 6.248, 10.643], [3.952, 7.047, 11.246], [6.019, 4.172, 6.641], [0.948, 5.666, 8.592], [7.937, 9.433, 9.912], [6.462, 10.004, 9.482], [9.992, 1.498, 7.74], [7.112, 8.527, 15.887], [1.41, 1.772, 5.843], [10.173, 1.874, 13.253], [2.364, 9.515, 6.368], [7.235, 5.285, 6.496], [2.508, 7.212, 11.965], [2.382, 3.519, 10.527], [0.788, 7.789, 9.985], [3.279, 1.999, 14.088], [6.774, 6.31, 12.221], [4.112, 3.984, 8.559], [5.928, 7.349, 8.506], [10.37, 1.303, 6.159], [7.006, 4.906, 13.01], [0.536, 2.871, 12.298], [1.483, 3.366, 7.851], [5.104, 9.853, 17.579], [4.51, 8.386, 10.505], [7.837, 9.117, 11.451], [3.829, 5.784, 10.28], [8.346, 4.826, 5.38], [10.326, 4.105, 18.599], [3.335, 5.359, 22.81], [10.334, 0.108, 22.806], [8.461, 1.504, 20.979], [6.833, 7.887, 22.619], [5.091, 1.425, 21.007], [2.758, 3.477, 14.428], [3.074, 3.055, 20.497], [5.172, 6.592, 21.013], [1.631, 7.068, 20.93], [0.028, 7.077, 18.612], [10.335, 3.885, 24.195], [1.253, 1.114, 17.286], [8.583, 2.592, 24.567], [3.409, 1.559, 18.93], [1.584, 1.222, 23.089], [2.966, 9.497, 19.608], [5.083, 7.844, 24.575], [3.335, 3.884, 24.192], [6.75, 1.026, 19.013], [5.086, 1.221, 23.089], [4.956, 3.944, 20.354], [0.142, 9.613, 19.705], [6.974, 7.41, 18.611], [3.333, 2.633, 22.606], [10.136, 3.157, 20.41], [1.212, 8.836, 16.735], [1.588, 5.032, 24.626], [3.334, 0.106, 22.803], [8.584, 6.477, 23.106], [1.583, 2.591, 24.56], [4.77, 7.632, 15.308], [4.805, 0.116, 19.455], [8.584, 10.288, 24.623], [10.335, 5.361, 22.814], [6.697, 2.753, 20.337], [10.333, 9.141, 24.202], [5.895, 8.686, 14.015], [9.435, 4.557, 15.87], [5.084, 2.59, 24.561], [10.327, 2.637, 22.608], [4.734, 4.818, 18.426], [5.085, 5.031, 24.625], [10.259, 7.816, 20.451], [10.325, 7.888, 22.62], [8.582, 7.845, 24.581], [6.623, 3.557, 15.407], [6.833, 2.635, 22.607], [2.867, 4.271, 18.834], [8.584, 1.224, 23.092], [5.487, 7.831, 17.231], [5.086, 6.473, 23.103], [6.836, 3.884, 24.194], [1.72, 1.394, 20.94], [4.114, 6.946, 18.576], [1.384, 3.975, 20.928], [3.514, 7.706, 20.399], [3.334, 9.14, 24.198], [6.836, 5.36, 22.811], [1.585, 10.287, 24.62], [8.722, 0.2, 19.367], [5.083, 10.286, 24.621], [1.582, 7.845, 24.573], [8.586, 5.033, 24.627], [1.179, 0.094, 15.714], [1.55, 0.448, 19.202], [6.834, 9.139, 24.201], [9.598, 9.582, 15.012], [1.584, 6.474, 23.103], [6.835, 0.106, 22.806], [3.332, 7.884, 22.618], [8.293, 4.005, 20.293], [5.266, 9.025, 20.529], [3.027, 0.869, 15.267], [4.172, 3.706, 16.748], [1.396, 3.801, 16.856], [2.724, 1.246, 12.739], [8.712, 2.573, 13.4], [5.127, 6.678, 12.383], [8.934, 9.424, 13.068], [8.6, 6.638, 20.928], [8.693, 9.987, 17.445], [4.689, 5.044, 14.823], [8.218, 4.096, 14.469], [9.438, 7.488, 16.466], [4.915, 2.125, 13.897], [7.161, 10.176, 13.825], [5.624, 1.798, 16.61], [1.359, 6.147, 16.503], [6.033, 2.073, 12.047], [9.966, 0.484, 12.497], [8.395, 5.314, 18.065], [6.445, 3.557, 18.366], [6.862, 7.766, 20.567]]}, "structure_after_r2SCAN": {"cell_angstrom": [10.5, 10.5, 30.0], "elements": "O Si Si Si O O O Si O O O Si Si O Si O Si Si Si O Si O O Si O O O Si Si O O O O O Si O O Si O O Si O O O O Si O O Si O O O O Si O Si O O O Si Si O O Si O O O O O O O O O O O O O O O Hf O O O Hf O O O Hf O O Hf O Hf O O O O Hf O O O Hf O O Hf O O Hf Hf Hf O O O Hf O Hf O O O O O Hf Hf Hf Hf O O O Hf Hf O O Hf O O O Hf Hf Hf O Hf O O O O O O Ac O O O Sn O O Ac Sn O O O Ac O Sn O Ac O Sn", "tags": "0011110000011011100100011010011000111010011111001101010011111000110111101221211111121212122121112112222112212112212122121212211112221222112122211111111111111111111111", "positions_angstrom": [[3.377, 3.662, 6.05], [4.443, 4.417, 7.034], [7.331, 6.786, 9.082], [3.33, 10.379, 12.101], [5.709, 5.805, 16.951], [0.031, 8.228, 12.506], [4.053, 10.207, 8.499], [3.452, 9.07, 7.496], [10.32, 10.194, 5.864], [0.429, 7.787, 7.147], [9.6, 4.135, 7.362], [0.464, 7.349, 17.019], [4.914, 9.836, 9.819], [0.727, 4.237, 5.406], [3.829, 4.13, 10.152], [4.429, 0.411, 10.959], [1.264, 8.209, 11.482], [1.226, 7.245, 8.495], [0.24, 4.218, 8.48], [4.895, 3.486, 11.148], [5.361, 7.169, 6.978], [0.87, 9.965, 8.319], [9.397, 2.346, 5.373], [8.613, 8.894, 16.201], [0.813, 1.375, 10.074], [4.699, 8.564, 6.592], [10.162, 1.559, 19.063], [9.644, 3.925, 5.775], [10.428, 0.563, 8.994], [8.333, 9.122, 20.46], [9.064, 0.02, 9.607], [4.219, 6.012, 6.911], [7.773, 5.666, 8.006], [6.551, 6.678, 5.986], [0.926, 2.842, 10.758], [7.455, 7.408, 13.242], [10.308, 3.732, 9.939], [0.819, 9.331, 6.818], [4.229, 9.52, 13.126], [2.749, 7.837, 8.334], [1.814, 3.294, 6.253], [8.307, 8.073, 9.06], [0.289, 1.672, 14.701], [2.076, 9.63, 11.422], [7.172, 6.254, 10.632], [3.979, 7.071, 11.236], [6.019, 4.172, 6.641], [0.948, 5.666, 8.592], [7.932, 9.436, 9.88], [6.466, 10.019, 9.449], [9.992, 1.498, 7.74], [7.055, 8.498, 15.852], [1.41, 1.772, 5.843], [10.094, 1.871, 13.239], [2.364, 9.515, 6.368], [7.235, 5.285, 6.496], [2.53, 7.222, 11.946], [2.358, 3.554, 10.544], [0.781, 7.781, 9.984], [3.247, 1.955, 14.055], [6.81, 6.333, 12.209], [4.112, 3.984, 8.559], [5.928, 7.349, 8.506], [10.37, 1.303, 6.159], [6.93, 4.909, 12.98], [0.493, 2.858, 12.303], [1.483, 3.366, 7.851], [5.052, 9.843, 17.54], [4.521, 8.393, 10.473], [7.811, 9.086, 11.413], [3.905, 5.756, 10.345], [8.346, 4.826, 5.38], [10.265, 4.11, 18.58], [3.31, 5.409, 22.767], [10.309, 0.158, 22.764], [8.449, 1.532, 20.911], [6.809, 7.937, 22.576], [5.003, 1.467, 20.949], [2.705, 3.42, 14.439], [3.291, 2.802, 20.494], [5.138, 6.602, 20.947], [1.593, 7.084, 20.9], [-0.001, 7.094, 18.586], [10.31, 3.935, 24.152], [1.246, 1.061, 17.23], [8.558, 2.642, 24.524], [3.448, 1.526, 18.854], [1.559, 1.272, 23.046], [2.932, 9.529, 19.605], [5.059, 7.894, 24.532], [3.31, 3.934, 24.149], [6.707, 1.028, 18.99], [5.061, 1.271, 23.046], [4.903, 3.97, 20.313], [0.108, 9.64, 19.67], [6.905, 7.487, 18.57], [3.308, 2.683, 22.563], [10.095, 3.13, 20.28], [1.151, 8.805, 16.703], [1.563, 5.082, 24.583], [3.309, 0.156, 22.76], [8.56, 6.527, 23.063], [1.559, 2.641, 24.517], [4.728, 7.615, 15.266], [4.811, 0.056, 19.404], [8.56, 10.338, 24.58], [10.31, 5.411, 22.771], [6.699, 2.761, 20.284], [10.309, 9.191, 24.159], [5.878, 8.637, 13.94], [9.312, 4.519, 15.833], [5.06, 2.64, 24.518], [10.302, 2.687, 22.565], [4.642, 4.905, 18.437], [5.06, 5.081, 24.582], [10.22, 7.834, 20.41], [10.301, 7.938, 22.577], [8.557, 7.895, 24.538], [6.467, 3.636, 15.428], [6.808, 2.685, 22.564], [2.431, 4.172, 19.142], [8.559, 1.275, 23.049], [5.429, 7.846, 17.178], [5.062, 6.523, 23.06], [6.811, 3.934, 24.151], [1.616, 1.502, 20.857], [3.997, 6.956, 18.552], [1.682, 4.169, 20.445], [3.46, 7.733, 20.384], [3.31, 9.19, 24.155], [6.812, 5.41, 22.768], [1.561, 10.337, 24.577], [8.68, 0.183, 19.31], [5.058, 10.337, 24.578], [1.557, 7.895, 24.53], [8.561, 5.083, 24.584], [1.095, 0.042, 15.657], [1.501, 0.444, 19.136], [6.81, 9.189, 24.158], [9.548, 9.552, 14.988], [1.56, 6.524, 23.06], [6.81, 0.157, 22.764], [3.307, 7.935, 22.575], [8.279, 3.984, 20.25], [5.233, 9.039, 20.546], [2.953, 0.82, 15.215], [3.846, 3.856, 16.972], [1.138, 3.723, 16.605], [2.712, 1.259, 12.682], [8.64, 2.59, 13.403], [5.183, 6.809, 12.399], [8.905, 9.38, 13.033], [8.566, 6.649, 20.867], [8.656, 9.952, 17.414], [4.535, 5.088, 14.839], [8.064, 4.093, 14.452], [9.374, 7.456, 16.445], [4.878, 2.094, 13.919], [7.116, 10.128, 13.771], [5.446, 1.844, 16.634], [1.297, 6.119, 16.448], [6.022, 2.032, 12.049], [9.888, 0.484, 12.486], [8.298, 5.361, 18.043], [6.332, 3.604, 18.36], [6.83, 7.774, 20.533]]}, "run_times": ["melt and quench of 2 cells with the learned potential PET-MAD, 64 runs (166 atoms): 2,729 to 7,114 s each on 4 vCPUs (AMD EPYC, Intel Xeon).", "r²SCAN relaxation, 127 runs (166 atoms): 375 to 3,554 s each on 16 vCPUs (AMD EPYC, Intel Xeon).", "HSE06 single point, 3 runs (166 atoms): 745 to 1,917 s each on 16 vCPUs (AMD EPYC, Intel Xeon)."]}